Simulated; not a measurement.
{"material": "R-3m Bi₄Se₃(0001) on Fm-3m TaC(100)", "family": "joints between two conductors", "design": {"substrate": "TaC", "film": "Bi4Se3", "fit": 1}, "method": "One abrupt interface between two stoichiometric slabs in vacuum, at 0 K, with the film strained to the substrate. Indices are on the axes of each space group's standard setting. Each crystal was relaxed beforehand in r²SCAN+rVV10 in VASP. The learned potential PET-MAD ranked its faces and endings, and with D3 chose the arrangement, and but for magnetic metals and some other magnets set the film's thinning and inner displacements and each slab's far face, which DFT holds as they are. r²SCAN+rVV10 in our DFT code (PAW, 480 eV, dipole correction) relaxed up to 6 Å on each side of the interface, and the same atoms of each slab alone, for up to three pairs of endings. The values are those of the pair with the highest work of separation less the cost of its two cuts, which is the potential's less what the bare slabs gain in DFT.", "check_against_measurements": {"summary": "The works were compared with published values for 30 pairs. The 6 pairs of solid elements, whose values rest on estimated surface energies, were 0.27 J/m² off (root mean square), but the 24 of a metal on a carbide, nitride or boride, mostly measured as liquid drops and then raised by 28% (the median by which the solid metals' calculated surface energies exceed their liquids' measured surface tensions), were 1.3 J/m² too high on average, and their differences hardly beat predicting none (1.15 against 1.26 J/m²). The work functions of 41 faces, nearly all of elements, were 0.31 eV off, and 0.11 eV too low on average. Works between other compounds, and the distance, are unchecked. About a fifth of the library was added after this comparison: most of its magnets, ordered alloys and semimetals, every crystal of over 24 atoms, and those with Pr, Nd or a noble gas.", "properties": {"work of separation": {"bar": "missed, with an error in a change of 1.18 J/m², against a bar of 0.45 and 1.44 for predicting no change", "least_change_taken_as_resolved": "1.45 J/m²"}, "contact potential": {"bar": "missed, with an error in a change of 0.41 eV, against a bar of 0.30 and 0.82 for predicting no change", "least_change_taken_as_resolved": "0.45 eV"}}}, "warnings": ["Nothing tests how far the two crystals would react in time, or whether this interface could be grown. Other faces, endings or oxygen contents can give very different values."], "caution": "Some of these results are doubtful; see the notes after them.", "substrate": {"formula": "TaC", "space_group": "Fm-3m", "lattice_lengths_A": [4.455, 4.455, 4.455], "face": "(100)", "cells_in_the_ending": 1, "outer_planes_before_relaxing": "TaC, TaC at 2.2 Å", "on_the_relaxed_bare_face": "each element's outermost atom lies at a depth of 0.0 Å for C and 0.2 Å for Ta", "bare_work_function_eV": 3.62}, "film": {"formula": "Bi4Se3", "space_group": "R-3m", "lattice_lengths_A": [4.275, 4.275, 40.73], "face": "(0001)", "cells_in_the_ending": 1, "outer_planes_before_relaxing": "Se, Bi at 1.5 Å", "on_the_relaxed_bare_face": "each element's outermost atom lies at a depth of 0.0 Å for Se and 1.4 Å for Bi", "note": "The lattice lengths are the unstrained crystal's, and the bare levels the strained film's.", "bare_work_function_eV": 5.24}, "fit": "3 cells of Bi₄Se₃(0001) on 5 of TaC(100), with [1-210] along [001], in 49.6 Å² and 81 atoms; the film is strained by +4.2% and +0.3% in the plane and −3.5% along its normal", "values": {"work_of_separation_J_per_m2": 0.75, "shortest_distance_across_A": 2.79, "contact_potential_eV": 1.63}, "standard_errors": {"contact_potential_eV": 0.35, "shortest_distance_across_A": 0.15}, "definitions": {"work_of_separation_J_per_m2": "The energy to part the interface into two relaxed slabs, with the film still strained.", "shortest_distance_across_A": "The shortest distance between an atom of the substrate and one of the film.", "contact_potential_eV": "The film's work function less the substrate's, on the bare faces that join.", "standard_errors": "Rough allowances for tied endings, a field in a slab, charge in r²SCAN's bands or a semimetal's gap on the k-mesh. They aren't statistical, and leave out the method's own error."}, "search": ["the learned potential PET-MAD, with D3's dispersion, relaxed 32 placings of 2 pairs of endings, and has a work of separation of 0.66 J/m² for this one", "TaC ends, before relaxing and in one cell of its face, in TaC, TaC at 2.2 Å", "Bi₄Se₃ ends, before relaxing and in one cell of its face, in Se, Bi at 1.5 Å"], "other_endings": ["in the same DFT with Bi₄Se₃ ending in Bi, Bi at 1.7 Å, which ranks 0.00 J/m² behind: contact potential +0.94 eV and work of separation 0.75 J/m², with a bare work function of 4.56 eV for Bi₄Se₃ and Bi–C nearest across (its joined cell's furthest atom, of Bi, moved 0.31 Å)", "another pair of endings ties with the first, in this ranking or in the potential's alone, so its values could have come first"], "bonding": "shortest distance across 2.79 Å (Se–Ta, the film's atom first); contacts within 1.17 times their covalent radii and 0.7 Å of both atoms' shortest: Se–Ta 6.0 per nm² at 2.79–2.89 Å", "structure": {"cell_A": [[3.15, 3.15, 0.0], [-9.451, 6.301, 0.0], [0.0, 0.0, 38.4]], "symbols": "Ta C Ta C Ta C Ta C Ta C Ta C Ta C Ta C Ta C Ta C Ta C Ta C Ta C Ta C Ta C Ta C Ta C Ta C Ta C Ta C Ta C Ta C Ta C Ta C Ta C Ta C Ta C Ta C Ta C Ta C Bi Bi Se Bi Se Bi Se Bi Bi Se Bi Se Bi Se Bi Bi Se Bi Se Bi Se", "substrate_atoms": 60, "positions_from_the_learned_potential_A": [[-4.72, 7.88, 7.14], [-9.45, 6.3, 6.92], [-6.3, 6.3, 9.28], [-4.72, 7.88, 9.2], [-4.73, 7.88, 11.45], [-3.15, 6.3, 11.45], [-6.29, 6.29, 13.72], [-4.72, 7.87, 13.66], [-4.69, 7.84, 15.88], [-6.3, 6.3, 15.96], [-6.33, 6.33, 18.09], [-4.75, 7.89, 18.21], [-1.57, 4.73, 7.14], [-3.15, 6.3, 6.92], [-3.15, 3.15, 9.28], [-1.57, 4.73, 9.2], [-1.58, 4.73, 11.45], [-0.0, 3.15, 11.45], [-3.15, 3.16, 13.72], [-1.58, 4.73, 13.66], [-1.61, 4.76, 15.88], [-3.15, 3.15, 15.96], [-3.12, 3.12, 18.07], [-1.56, 4.7, 18.2], [-4.72, 4.73, 7.14], [-6.3, 6.3, 6.92], [-3.15, 6.3, 9.28], [-4.72, 4.73, 9.2], [-4.73, 4.73, 11.45], [-3.15, 3.15, 11.45], [-3.16, 6.3, 13.72], [-4.73, 4.72, 13.67], [-4.73, 4.72, 15.92], [-3.15, 6.3, 15.98], [-3.15, 6.3, 18.13], [-4.72, 4.72, 18.25], [-7.87, 7.88, 7.14], [0.0, 3.15, 6.92], [-9.45, 6.3, 9.28], [-7.88, 7.88, 9.2], [1.58, 1.58, 11.45], [-6.3, 6.3, 11.45], [-6.3, 9.45, 13.68], [-7.87, 7.87, 13.63], [-7.86, 7.86, 15.81], [-6.29, 9.44, 15.88], [-0.01, 0.01, 17.93], [1.54, 1.6, 18.1], [-1.57, 1.58, 7.14], [-3.15, 3.15, 6.92], [0.0, 3.15, 9.28], [-1.57, 1.58, 9.2], [-1.58, 1.58, 11.45], [3.15, 3.15, 11.45], [-0.01, 3.15, 13.68], [-1.58, 1.57, 13.63], [-1.59, 1.59, 15.81], [-0.01, 3.15, 15.88], [0.02, 3.13, 17.93], [-1.55, 1.54, 18.11], [-7.55, 7.55, 31.48], [-5.77, 5.78, 29.79], [-5.04, 8.2, 27.32], [-7.47, 7.47, 25.86], [-0.52, 0.53, 23.81], [-4.9, 8.06, 22.32], [-7.03, 7.04, 20.78], [-3.35, 6.5, 31.48], [-1.57, 4.73, 29.79], [-3.99, 4.0, 27.32], [-3.26, 6.42, 25.86], [-5.73, 5.74, 24.22], [-3.96, 3.97, 22.4], [-3.15, 6.3, 20.9], [-2.3, 2.3, 31.48], [-0.52, 0.53, 29.79], [0.21, 2.95, 27.32], [-2.21, 2.22, 25.86], [-1.4, 4.56, 23.99], [0.24, 2.94, 22.08], [-2.43, 2.43, 20.78]], "relaxed_positions_A": [[-4.72, 7.88, 7.14], [-9.45, 6.3, 6.92], [-6.3, 6.3, 9.28], [-4.72, 7.88, 9.2], [-4.73, 7.88, 11.45], [-3.15, 6.3, 11.45], [-6.3, 6.31, 13.72], [-4.73, 7.88, 13.67], [-4.7, 7.85, 15.91], [-6.29, 6.29, 15.95], [-6.34, 6.34, 18.1], [-4.74, 7.89, 18.19], [-1.57, 4.73, 7.14], [-3.15, 6.3, 6.92], [-3.15, 3.15, 9.28], [-1.57, 4.73, 9.2], [-1.58, 4.73, 11.45], [0.0, 3.15, 11.45], [-3.15, 3.15, 13.73], [-1.58, 4.73, 13.67], [-1.6, 4.75, 15.92], [-3.16, 3.16, 15.95], [-3.11, 3.11, 18.09], [-1.56, 4.71, 18.19], [-4.72, 4.73, 7.14], [-6.3, 6.3, 6.92], [-3.15, 6.3, 9.28], [-4.72, 4.73, 9.2], [-4.73, 4.73, 11.45], [-3.15, 3.15, 11.45], [-3.15, 6.3, 13.73], [-4.73, 4.73, 13.68], [-4.72, 4.73, 15.95], [-3.15, 6.3, 15.96], [-3.15, 6.31, 18.14], [-4.72, 4.72, 18.22], [-7.87, 7.88, 7.14], [0.0, 3.15, 6.92], [-9.45, 6.3, 9.28], [-7.88, 7.88, 9.2], [1.58, 1.58, 11.45], [-6.3, 6.3, 11.45], [-6.3, 9.45, 13.71], [-7.88, 7.88, 13.65], [-7.86, 7.87, 15.86], [-6.3, 9.45, 15.91], [-0.01, 0.01, 17.98], [1.55, 1.6, 18.09], [-1.57, 1.58, 7.14], [-3.15, 3.15, 6.92], [0.0, 3.15, 9.28], [-1.57, 1.58, 9.2], [-1.58, 1.58, 11.45], [3.15, 3.15, 11.45], [-0.0, 3.15, 13.71], [-1.58, 1.57, 13.65], [-1.59, 1.59, 15.86], [-0.01, 3.16, 15.92], [0.02, 3.13, 17.99], [-1.55, 1.55, 18.11], [-7.52, 7.53, 31.48], [-5.75, 5.76, 29.78], [-5.01, 8.18, 27.31], [-7.44, 7.45, 25.86], [-0.5, 0.51, 23.79], [-4.88, 8.04, 22.35], [-7.06, 7.06, 20.81], [-3.32, 6.48, 31.48], [-1.55, 4.71, 29.78], [-3.96, 3.98, 27.31], [-3.24, 6.4, 25.86], [-5.72, 5.73, 24.21], [-3.93, 3.95, 22.43], [-3.15, 6.3, 20.92], [-2.27, 2.28, 31.48], [-0.49, 0.51, 29.78], [0.24, 2.93, 27.31], [-2.19, 2.2, 25.86], [-1.37, 4.54, 23.95], [0.28, 2.89, 22.06], [-2.42, 2.42, 20.79]], "largest_force_eV_per_A": 0.039}, "notes_on_the_results": {"warnings": ["Bi₄Se₃ has few states at its Fermi level, which its faces, strain or doping can therefore move, and it's calculated without spin–orbit coupling. On this k-mesh its slab shows a gap of 0.14 eV, within which that level is unsure, and the standard errors allow half of it."]}, "run_times": ["structure search with the learned potential PET-MAD and D3 (81 atoms): 108 s on 16 vCPUs (Intel Xeon).", "r²SCAN+rVV10 relaxation of a slab in our DFT code, 5 runs (21 to 81 atoms): 32 to 280 s each on 16 vCPUs (AMD EPYC, Intel Xeon).", "r²SCAN+rVV10 single point of a slab in our DFT code, 2 runs (81 atoms): 371 to 417 s each on 60 vCPUs (Intel Xeon).", "r²SCAN+rVV10 single point of a slab in our DFT code, 3 runs (21 to 60 atoms): 85 to 174 s each on 16 vCPUs (Intel Xeon)."]}